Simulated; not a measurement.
{"formula": "Mg3In", "space_group": "Pm-3m", "property": "surface energy and work function", "of": {"face": "(1 1 1)", "termination": "Mg3In, with Mg3In at 2.58 Å beneath it as cut"}, "method": {"name": "r²SCAN on a slab", "program": "dft", "known_error": "In our r²SCAN tests, work functions were 0.2 eV too low on average and up to 0.7 (37 faces of 16 crystals), and five elements' mean surface energies within 21% of measurement; compounds' are untested."}, "notes": ["The surface stress is rough: in our test on one face of a metal, it went from 0.8 to 1.9 N/m with the mesh and the thickness.", "The cut breaks 17.4 Mg–In (3.16 Å) and 17.4 Mg–Mg (3.16 Å) bonds per nm², for the two new faces together.", "The slab is bare and stoichiometric. A learned potential (PET-OMat) chose its cut and starting positions, from which r²SCAN relaxed it. A reconstruction may have been missed, and no other thickness was tried."], "structure": {"cell": {"a": 4.464}, "sites": [["Mg", "3c", 0, 0.5, 0.5], ["In", "1a", 0, 0, 0]], "relaxed_in": "r²SCAN", "starting_structure": "a calculated one from the Materials Project", "slab": {"atoms": 24, "thickness_A": 15.5, "surface_cell": {"a": 6.31, "b": 6.31, "gamma": 60.0}}}, "values": {"surface_energy_J_per_m2": 0.55, "work_function_eV": 3.79, "tensile_surface_stress_averaged_over_directions_N_per_m": 1.2, "outer_atoms_move_out_from_slab_middle_A": {"Mg": 0.02, "In": 0.01}}, "ground_state": {"method": "r²SCAN", "program": "dft", "energy_above_hull_meV_per_atom": 0, "magnetic_order": "none"}, "run_times": {"this_property": ["The learned potential PET-OMat, first guess at the structure, which DFT may not use (4 atoms): 8 s on 4 vCPUs (AMD EPYC).", "The learned potential PET-OMat, screening and relaxations of candidate slabs, 3 runs (at most 112 atoms): from 24 s (1 face) to 62 s (9 faces) on 16 vCPUs, summing to 2.1 min.", "r²SCAN relaxation in a fixed cell, 5 runs (cell with vacuum, 4 steps): from 10 s (24 atoms, 36 k-points) to 51 s (40 atoms, 30 k-points) on 16 vCPUs (AMD EPYC), summing to 2.4 min.", "r²SCAN single point, 5 runs (cell with vacuum): from 10 s (24 atoms, 81 k-points) to 62 s (40 atoms, 63 k-points) on 16 vCPUs (AMD EPYC), summing to 2.5 min.", "r²SCAN single point, 4 runs: from 13 s (4 atoms, 2,535 k-points) to 42 s (8 atoms, 1,323 k-points) on 4 vCPUs (AMD EPYC), summing to 98 s.", "Together these used 2.0 vCPU-hours.", "These runs were for 5 cuts of its faces together."]}}